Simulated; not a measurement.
{"formula": "CsB9H14", "space_group": "P-1", "property": "orbital make-up of the electronic states", "method": {"name": "r²SCAN, with Löwdin's projections of the states", "program": "our DFT code", "known_error": "In our tests on 61 crystals, our DFT code and VASP agreed within 0.05 eV on a centre and 1 point on a share nine times in ten, but another choice of orbitals often changes a share by 10 to 60% of itself, and typically moves a centre by 0.1 eV, or by 0.3 for an early metal's d and 0.7 for a metal's p."}, "notes": ["Our DFT code projects the states on free atoms' orbitals, made orthogonal by Löwdin's method, and our own script averages over energy, so counts and shares are approximate.", "A shell's centre is the mean energy of the middle 80% of its filled states, over all its element's atoms, and its marks are the means around their 10% and 90% points. Its count includes its share of the bonds, so a formally empty shell has one too.", "Energies are from the valence-band top, and states are counted down to −12 eV, or −17 for Cs 5p and B 2p. A shell may have gaps between its marks, so its centre is a mean and needn't be a level. Weight in a distant band can pull a mark far out, and the centre too.", "The shares of the highest filled and the lowest empty state are means over any states that are degenerate with them. Those within 0.3 eV can differ, since a flatter band nearby can outweigh that state.", "The rest of the states lies in shells that aren't named, such as most elements' outer s, or in no orbital, as between the atoms. Most metals' empty p shells aren't projected on, so their neighbours' counts and shares take in part of that weight.", "The empty d shell of Cs isn't projected on, so the other atoms' shares take in part of that weight.", "These states are calculated without spin–orbit coupling, which would split Cs 5p.", "The remaining notes are on the crystal's structure and ground state.", "The gap in r²SCAN is typically 20 to 30% too narrow, by our tests."], "values": {"filled_shells": {"Cs 5p": {"electrons_per_atom": 6.0, "centre_eV": -7.37, "lower_mark_eV": -7.6, "upper_mark_eV": -6.5}, "B 2p": {"electrons_per_atom": 2.5, "centre_eV": -3.7, "lower_mark_eV": -9.0, "upper_mark_eV": -1.0}, "H 1s": {"electrons_per_atom": 0.9, "centre_eV": -3.9, "lower_mark_eV": -8.4, "upper_mark_eV": -1.6}}, "shares_within_0.3_eV_of_the_valence_band_top_percent": {"B 2p": 86, "H 1s": 12, "the rest": 2}, "shares_within_0.3_eV_of_the_conduction_band_bottom_percent": {"B 2p": 74, "H 1s": 16, "the rest": 10}, "shares_of_the_highest_filled_state_percent": {"B 2p": 85, "H 1s": 13, "the rest": 2}, "shares_of_the_lowest_empty_state_percent": {"B 2p": 67, "H 1s": 19, "the rest": 13}}, "structure": {"cell": {"a": 5.712, "b": 8.793, "c": 9.81, "alpha": 87.49, "beta": 83.44, "gamma": 81.67}, "sites": [["Cs", "2i", 0.0881, 0.2812, 0.2849], ["B", "2i", 0.1123, 0.1408, 0.7716], ["B", "2i", 0.139, 0.3151, 0.8522], ["B", "2i", 0.177, 0.3044, 0.6692], ["B", "2i", 0.2567, 0.1296, 0.9186], ["B", "2i", 0.2837, 0.1141, 0.6152], ["B", "2i", 0.3504, 0.9953, 0.7702], ["B", "2i", 0.3822, 0.3849, 0.7528], ["B", "2i", 0.4063, 0.296, 0.9178], ["B", "2i", 0.466, 0.2753, 0.5812], ["H", "2i", 0.0308, 0.6054, 0.0945], ["H", "2i", 0.0344, 0.3855, 0.6085], ["H", "2i", 0.079, 0.9007, 0.2208], ["H", "2i", 0.18, 0.0815, 0.0273], ["H", "2i", 0.1987, 0.0683, 0.5218], ["H", "2i", 0.2951, 0.8683, 0.7857], ["H", "2i", 0.3378, 0.7326, 0.3824], ["H", "2i", 0.4171, 0.5154, 0.7405], ["H", "2i", 0.4299, 0.6882, 0.183], ["H", "2i", 0.4506, 0.3592, 0.0142], ["H", "2i", 0.4403, 0.0029, 0.2319], ["H", "2i", 0.4612, 0.3362, 0.4698], ["H", "2i", 0.482, 0.1474, 0.9281], ["H", "2i", 0.4918, 0.8812, 0.4193]], "relaxed_in": "r²SCAN", "starting_structure": "a calculated one from the Materials Project"}, "ground_state": {"method": "r²SCAN", "program": "our DFT code", "energy_above_hull_meV_per_atom": 71, "magnetic_order": "none"}, "notes_on_the_results": {"notes": ["The highest energy at which Cs 5p holds most of the states is −7.24 eV, and the next band begins 0.05 eV above that."]}, "run_times": {"this_property": ["Our DFT code, r²SCAN single point with density of states (48 atoms, 45 k-points, 420-point k-mesh for the density of states): 74 s on 16 vCPUs (AMD EPYC)."]}}